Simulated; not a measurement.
{"formula": "IrS2", "space_group": "Pnma", "property": "relaxed structure and ground state", "method": {"name": "r²SCAN+D3", "program": "dft", "in_general": "The crystal is relaxed with density functional theory in a plane-wave PAW code, using r²SCAN+D3, with spin. That is r²SCAN, a meta-GGA functional, with the D3(BJ) correction for dispersion forces. DFT starts from a learned potential's guess (PET-MAD or PET-OMat) where that lies near the starting structure, and from the starting structure too where the guess goes far. A few collinear magnetic orders are tried wherever a moment survives, and the relaxation keeps the starting symmetry unless such an order lowers it. All this is at 0 K, for perfectly ordered crystals, without zero-point energy, spin–orbit coupling or a Hubbard U. D3 adds an attraction between pairs of atoms, whose strength goes by their elements and their numbers of neighbours. It is used with Becke–Johnson damping and without its three-body term. D4 has one, but its pair terms differ too, since they depend on charges and have other fitted numbers. In the binding between layers, chains or molecules, that difference outweighed the triples in about half of 38 crystals that we compared. For some elements the pairs' strength can change abruptly with the number of neighbours, which put steps of up to 75 meV per atom in the energies of their measured crystals as we scaled the cells. Such steps turned up with Cr, Mn, Fe, Co, Ni, Ge, Mo, Tc, Ru, Pd, In, Sn, W, Re, Tl and Pb, though seldom with some of them."}, "values": {"volume_Å3_per_atom": 16.58, "density_g_per_cm3": 8.56, "formation_energy_eV_per_atom": -0.542, "band_gap_eV": 0.65, "least_direct_gap_eV": 0.76, "magnetic_order": "none"}, "structure": {"cell": {"a": 19.835, "b": 3.567, "c": 5.626}, "sites": [["Ir", "4c", 0.0773, 0.25, 0.0746], ["Ir", "4c", 0.304, 0.25, 0.0605], ["S", "4c", 0.1232, 0.25, 0.4556], ["S", "4c", 0.2636, 0.25, 0.6799], ["S", "4c", 0.3589, 0.25, 0.4383], ["S", "4c", 0.4917, 0.25, 0.7254]], "relaxed_in": "r²SCAN+D3", "starting_structure": "a measured one from the Crystallography Open Database", "before_relaxation": {"space_group": "Pnma", "cell": {"a": 19.791, "b": 3.567, "c": 5.624}, "sites": [["Ir", "4c", 0.0769, 0.25, 0.076], ["Ir", "4c", 0.3038, 0.25, 0.0599], ["S", "4c", 0.1247, 0.25, 0.4531], ["S", "4c", 0.2631, 0.25, 0.672], ["S", "4c", 0.3585, 0.25, 0.4388], ["S", "4c", 0.4908, 0.25, 0.727]]}}, "measured": ["Measured at an unlisted temperature: a = 19.791 Å, b = 3.567 Å and c = 5.624 Å (Jobic et al., Journal of Solid State Chemistry 89, 315, 1990; COD 1538595). The relaxed volume is 0.3% larger. In the measured cell, the relaxed fractional coordinates put every atom within 0.05 Å of its measured place."], "notes_on_the_results": {"notes": ["Relaxed IrS₂: space group Pnma, 24 atoms in the primitive cell, 16.58 Å³ per atom, 8.56 g/cm³", "Neighbours: Ir1 has 6 S at 2.32 to 2.40 Å [IrS₆ octahedron, angles 81 to 101°]. Ir2 has 6 S at 2.29 to 2.39 Å [IrS₆ octahedron, angles 81 to 100°]. S1 has 3 Ir (1 at 2.33 and 2 at 2.37 Å). S2 has 3 Ir (1 at 2.29 and 2 at 2.33 Å) and 1 S at 2.33 Å. S3 has 3 Ir (2 at 2.32 and 1 at 2.39 Å) and 1 S at 2.33 Å. S4 has 3 Ir (1 at 2.39 and 2 at 2.40 Å). The shortest Ir–Ir distance is 3.57 Å.", "Formation energy: −0.542 eV per atom, from fcc Ir (space group Fm-3m) and orthorhombic S₈ (space group Fddd).", "Magnetism: no moments survive from a start with parallel spins.", "Band gap (r²SCAN+D3): 0.65 eV, indirect, from a point near k = (0.08, 0.15, 0.19) to a point near k = (0, 0, 0.1). At their nearest, the two edges' k-points lie 0.29 Å⁻¹ apart. The least direct gap is 0.76 eV, at a point near k = (0, 0, 0.09). Here k is in the reciprocal axes of the conventional cell."]}, "run_times": {"this_calculation": ["r²SCAN+D3 single point, 2 runs (24 atoms): 52 s (96 k-points) and 78 s (24 k-points, spin-polarised) on 4 vCPUs (Intel Xeon).", "r²SCAN+D3 single point (24 atoms, 128 k-points): 11 s on 16 vCPUs (AMD EPYC).", "r²SCAN+D3 relaxation (24 atoms, 48 k-points, 8 steps): 80 s on 16 vCPUs (Intel Xeon).", "r²SCAN+D3 single point with band energies, 3 runs (24 atoms, 60 k-points): from 9 s (bands at 26 k-points) to 20 s (bands at 22 k-points) on 16 vCPUs, summing to 47 s.", "s-dftd3, D3 dispersion energies at several volumes (24 atoms): 1 s on 4 vCPUs (AMD EPYC).", "Together these used 46 vCPU-minutes."]}}